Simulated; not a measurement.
{"formula": "CuReCl6", "space_group": "C2/m", "property": "Bader charges", "method": {"name": "r²SCAN+rVV10, with Bader's analysis of the density", "program": "our DFT code", "known_error": "In our tests on over 100 crystals, our DFT code's and VASP's mean charges of an element differed by 0.01 e in the median, and by about 0.3 e at most, in perchlorates, where our DFT code's match a calculation with all the electrons."}, "notes": ["A Bader charge is not an oxidation state: in a salt it's usually smaller, and in an alloy it also counts how the atoms share the space.", "Our own script averages the atoms' charges, and gives any maximum of the density on a bond between two like atoms of a non-metal or metalloid to those atoms.", "Electrons between the atoms, as in an electride, count as an atom's unless the density has a maximum there.", "The values leave out spin–orbit coupling.", "The remaining notes are on the crystal's structure and ground state.", "r²SCAN binds monovalent Cu in halides too weakly against divalent Cu and the metal, by 0.3 to 0.5 eV for each Cu atom in our tests against measurement. So it makes the real CuCl, CuBr and CuI unstable, and halides with less Cu too stable.", "Without a U, r²SCAN+rVV10 can turn an insulating oxide or halide with moments into a metal.", "The magnetic orders were compared without spin–orbit coupling, which is strong on Re, and can change which is lowest.", "r²SCAN+rVV10 can give a metal moments that are too large, or that the real one lacks, and can choose the wrong order."], "caution": "The crystal's structure or ground state is in some doubt; see the notes after the results.", "values": {"mean_charges_e": {"Cu": 0.97, "Re": 1.83, "Cl": -0.47}, "mean_basin_volumes_Å3": {"Cu": 10.7, "Re": 13.0, "Cl": 27.8}}, "structure": {"cell": {"a": 6.152, "b": 10.418, "c": 6.002, "beta": 83.42}, "sites": [["Cu", "2a", 0, 0, 0], ["Re", "2c", 0, 0, 0.5], ["Cl", "4i", 0.3271, 0, 0.2604], ["Cl", "8j", 0.1375, 0.1539, 0.7371]], "relaxed_in": "r²SCAN+rVV10", "starting_structure": "a calculated one from the Alexandria database"}, "ground_state": {"method": "r²SCAN+rVV10", "program": "our DFT code", "energy_above_hull_meV_per_atom": 32, "magnetic_order": "ferrimagnetic", "kind_of_order_is_decided_in_this_method": false}, "notes_on_the_results": {"notes": ["The remaining notes are on the crystal's structure and ground state.", "The magnetic order is undecided, since an order that lay near or below parallel spins in rougher runs has no final run on this structure.", "The gap depends on the magnetic order: on the k-points of the final runs in r²SCAN+rVV10, an order with opposed spins at +11.1 meV per Re has a gap of about 0.3 eV, where the given order has none."]}, "run_times": {"this_property": ["Our DFT code, r²SCAN+rVV10 single point with Bader charges (16 atoms, 240 k-points, spin-polarised): 53 s on 16 vCPUs (AMD EPYC)."]}}